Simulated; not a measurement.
{"formula": "Ce7Ni3", "space_group": "P6_3mc", "property": "plasma frequency and Fermi velocity", "method": {"name": "r²SCAN", "program": "The DFT code and BoltzTraP2 26.3.1", "known_error": "In our tests on 28 metals, its plasma frequencies missed the measured ones by 13% in the median and were mostly too high, most of all in the magnets Fe and FeSn, at 1.7 and 2.6 times the measured."}, "notes": ["BoltzTraP2 interpolated the bands from 1060 irreducible k-points. The sums over the Fermi surface are at 300 K, without spin–orbit coupling. The plasma frequency is Drude's, unscreened. All electrons are taken to have one mean free path λ, which isn't calculated. Correlations that make electrons heavier are left out.", "These are the figures of the magnetic order that is given, and can change much with that order.", "Where Ce's 4f states lie at the Fermi level, their correlation can make the real velocity and plasma frequency far lower.", "The remaining notes are on the crystal's structure and ground state.", "r²SCAN leaves the 4f electron of trivalent Ce at the Fermi level, which can make an insulator a metal. A partly filled 4f shell has several states in r²SCAN, and a calculation can end in one that is up to 0.1 eV per atom above the lowest.", "r²SCAN can give a metal moments that are too large, or that the real one lacks, and can choose the wrong order."], "caution": "The crystal's structure or ground state is in some doubt; see the notes after the results.", "values": {"plasma_frequency_eV": 1.07, "rms_fermi_velocity_1e5_m_per_s": 0.75, "resistivity_times_mean_free_path_1e-16_ohm_m2": 35.6, "lowest_plasma_frequency_eV": 1.0, "highest_plasma_frequency_eV": 1.18, "resistivity_times_mean_free_path_along_best_axis_1e-16_ohm_m2": 31.0, "resistivity_times_mean_free_path_along_worst_axis_1e-16_ohm_m2": 38.5}, "structure": {"cell": {"a": 9.641, "c": 6.128}, "sites": [["Ce", "2b", "1/3", "2/3", 0], ["Ce", "6c", 0.1269, 0.8731, 0.2053], ["Ce", "6c", 0.4585, 0.5415, 0.4918], ["Ni", "6c", 0.1865, 0.8135, 0.7433]], "relaxed_in": "r²SCAN", "starting_structure": "a calculated one from the Materials Project"}, "ground_state": {"method": "r²SCAN", "program": "dft", "energy_above_hull_meV_per_atom": 96, "magnetic_order": "antiferromagnetic", "kind_of_order_is_decided_in_this_method": false}, "notes_on_the_results": {"notes": ["The plasma frequency is 1.00 eV in the ab plane and 1.18 along c, with a root mean square of 1.07. On their own k-mesh, these sums have 1.91 states per eV and atom at the Fermi level.", "The resistivity times λ is 38.5 × 10⁻¹⁶ Ω m² in the ab plane and 31.0 along c, with a harmonic mean of 35.6.", "The remaining notes are on the crystal's structure and ground state.", "The magnetic order is undecided, since the lowest states are too close to rank with confidence."]}, "run_times": {"this_property": ["r²SCAN single point with band energies, 17 runs (20 atoms, 200 k-points, spin-polarised): from 2.1 min (bands at 68 k-points) to 13 min (bands at 265 k-points) on 16 vCPUs, summing to 1.9 h.", "BoltzTraP2, band interpolation and Boltzmann transport, 5 runs (20 atoms, 52 bands): from 7 s (68 irreducible k-points) to 17 s (1,060 irreducible k-points) on 4 vCPUs (AMD EPYC), summing to 52 s.", "Together these used 30 vCPU-hours."]}}